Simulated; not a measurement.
{"film": "amorphous In–Ga–Zn oxide (In:Ga:Zn = 4:1:1)", "defect": "an oxygen vacancy", "method": "Plane-wave PAW DFT in VASP 6.6.1, with the potentials In_d, Ga_d_GW, Zn, O and H, at 450 eV, in a periodic amorphous cell of about 72 metal atoms, made self-consistent at the one k-point (¼, ¼, ¼). Each run begins with a rough one in PBEsol, which in a charged cell gives a BRMIX warning, as it starts from neutral atoms. Every run is a single point at a structure that r²SCAN relaxed in our DFT code, in a cell that a learned potential had quenched. A defect's structure is a minimum from a search about one site. It needn't be the lowest there, nor its charge the stable one. The cell has one defect for about 100 O, and a uniform background cancels any charge. Its O are matched to the perfect film's by the least movement, which also names any vacant site, and a distance from the defect is from the nearest of that site and its H. r²SCAN and LAK are meta-GGAs, and HSE06 is a screened hybrid. A quadrupole coupling, as NMR sees it, is C_Q = eQV_zz/h, where V_zz is the largest principal value in size of the electric field gradient at the nucleus, with the atoms at rest and no spin. η is that tensor's asymmetry, from 0 to 1, and near 1 the sign of C_Q means little. Q is 2.85783 for ²H, −25.58 for ¹⁷O, 772 for ¹¹⁵In, 107 for ⁷¹Ga and 122 for ⁶⁷Zn, in mb (Pyykkö, Mol. Phys. 116, 1328, 2018), the last good to 8%. The cores are frozen, so their polarisation is left out. The atoms described are any H, any hydroxyl's O, the nearest metal to any H on metal and, where electrons are trapped, the nearby metal or pair of metals whose spheres gain most s electrons in r²SCAN. Beside an H, those must also match the metals that hold the electrons in our DFT code. If that leaves no O or no metal, the most changed one is added, which is that within 4 Å whose 1s level the defect moves most, up or down. In, Ga and Zn count as bonded to O within 2.65, 2.35 and 2.5 Å, and to H within 2.45, 2.2 and 2.25, and H to O within 1.3.", "film's_making": "The film is modelled by 7 cubic, periodic and stoichiometric cells of 174 atoms, with no surface and no hydrogen of their own. A learned potential cooled each from a melt, at 10 K/ps from 1,900 to 700 K, at no pressure. 1 more of this film's cells was dropped for beginning to crystallise. r²SCAN relaxed the cells to zero pressure, though a cube keeps a shear stress of about 1 GPa, and aged them: it put a vacancy (neutral, and +2) or a proton at each O, or a hydride beside each metal atom, relaxed, undid that and relaxed again, and kept any form that was over 0.04 eV lower with no O–O or metal–metal bond. A wider search can still find lower ones. A sputtered or ALD film isn't made so, and its structure may differ.", "known_errors": "Against PySCF's r²SCAN with all electrons in 11 small molecules, the gradients at In, Ga and Zn were on average 10 to 12% too small with the usual potentials, and 2 to 4% with semicore ones, which free the next s and p shells. With either they were about 4% too small at O, and 3% too large at H. In four cells of amorphous InGaZnO₄, semicore potentials raised In's by 10%, Ga's by 9% and Zn's by 4%. No value here is corrected for that. In five defects' cells with the usual potentials, a cutoff of 600 eV or four k-points moved an element's in r²SCAN by under 1% on average. No larger cell was tried, and no second code has repeated a film.", "lab_check": "Against seven measured couplings of Zn, Ga and O in crystalline oxides and hydroxides, r²SCAN's median miss was 20%, which misses our bar of 15%, LAK's 20% and HSE06's 18%. r²SCAN's were 20 to 26% too small at three Ga, 43% at the one Zn, and up to 17% too large at three O. With semicore potentials, which we tried afterwards, its median miss was 18%. We found none at In or H, or in a film.", "series": "Quadrupole couplings: oxygen vacancies in amorphous In–Ga–Zn oxide (In:Ga:Zn = 4:1:1)", "cell": {"name": "cell 2, site 167", "atoms_with_no_defect": "In48 Ga12 Zn12 O102", "side_Å": 13.23, "film's_density_g/cm³": 6.37}, "charge": "0", "metals_about_the_vacant_site_in_the_perfect_film": "In2Ga", "atoms_within_4_Å_of_the_defect_or_described_below,_by_their_numbers_in_this_cell,_xyz_in_Å": "the vacant site: 0.00 0.00 0.00; In 5: -0.90 -1.08 -0.82; In 29: 1.20 0.99 -0.96; O 134: -2.35 -0.01 0.50; O 125: 0.69 -2.50 0.32; O 88: -0.81 2.65 0.35; Ga 56: -1.96 1.63 1.26; O 105: 2.76 0.43 0.69; In 21: 2.50 -1.62 1.15; O 89: 0.89 1.88 2.49; O 155: 0.10 2.21 -2.50; O 152: -2.43 -0.20 -2.34; O 94: 2.51 0.00 -2.39; O 117: 1.90 2.89 -0.50; O 127: 1.63 -1.01 2.95; O 116: -0.16 -2.64 -2.38; O 145: -1.85 1.21 3.00; O 78: -2.58 -2.65 -0.95; In 4: 0.89 3.59 1.30; In 42: 2.61 0.88 2.87; In 33: 1.72 -3.23 -1.56", "about_this_form": ["In r²SCAN this form's highest filled level lies 0.3 to 0.7 eV under the conduction edge. ", "The film doesn't go back once this defect is undone, so its changes include a lasting rearrangement."], "nuclei": [{"nucleus": "¹⁷O of atom 125", "is": "the most changed O within 4 Å", "neighbours_(and_how_many_O_each_metal_has)": "In at 2.09 Å (5 O), In at 2.18 Å (5 O), In at 2.27 Å (5 O), In at 2.41 Å (5 O)", "from_the_defect_Å": 2.61, "in_the_perfect_film": "In at 2.04 Å (5 O), In at 2.08 Å (5 O), In at 2.11 Å (5 O)", "moved_from_there_Å": 0.37, "in_the_perfect_film_in_r²SCAN": {"C_Q_MHz": 4.41, "η": 0.61}, "C_Q_MHz": {"r²SCAN": 2.51, "LAK": 2.37, "HSE06": 2.7}, "η": {"r²SCAN": 0.84, "LAK": 0.83, "HSE06": 0.85}}, {"nucleus": "¹¹⁵In of atom 5", "is": "a metal with a share of the trapped electrons", "neighbours": "O at 2.23, 2.31, 2.33, 2.33 and 2.41 Å; nearest metal In at 2.94 Å", "from_the_defect_Å": 1.62, "in_the_perfect_film": "O at 2.12, 2.19, 2.20, 2.27, 2.31 and 2.31 Å; nearest metal Ga at 3.12 Å", "moved_from_there_Å": 0.64, "s_electrons_gained_in_r²SCAN": 0.14, "in_the_perfect_film_in_r²SCAN": {"C_Q_MHz": -186, "η": 0.73}, "C_Q_MHz": {"r²SCAN": 204, "LAK": -213, "HSE06": 218}, "η": {"r²SCAN": 0.93, "LAK": 0.98, "HSE06": 0.97}}, {"nucleus": "¹¹⁵In of atom 29", "is": "a metal with a share of the trapped electrons", "neighbours": "O at 2.09, 2.18, 2.25 and 2.35 Å; nearest metal In at 2.94 Å", "from_the_defect_Å": 1.82, "in_the_perfect_film": "O at 2.05, 2.07, 2.09, 2.21 and 2.31 Å; nearest metal Ga at 3.26 Å", "moved_from_there_Å": 0.27, "s_electrons_gained_in_r²SCAN": 0.08, "in_the_perfect_film_in_r²SCAN": {"C_Q_MHz": -176, "η": 0.62}, "C_Q_MHz": {"r²SCAN": -285, "LAK": -296, "HSE06": -302}, "η": {"r²SCAN": 0.25, "LAK": 0.22, "HSE06": 0.24}}], "other_atoms_within_4_Å": {"columns": "the atom (and its neighbours), its distance from the defect in Å, C_Q in MHz in the perfect film in r²SCAN, the same here in r²SCAN, LAK and HSE06, and η here in r²SCAN", "rows": ["O 134 (In3Ga) 2.41 -1.94 3.44 3.17 3.61 0.21", "O 88 (In2Ga) 2.79 -3.92 -4.20 -4.00 -4.39 0.77", "Ga 56 (4 O, was 5 O) 2.85 16.7 26.0 26.2 27.1 0.86", "O 105 (In3Zn) 2.88 2.75 2.88 2.80 3.04 0.16", "In 21 (5 O) 3.19 100 160 158 168 0.81", "O 89 (In2Ga, was In2Ga2) 3.24 2.46 4.73 4.33 4.97 0.21", "O 155 (In4) 3.33 3.14 2.95 2.74 3.02 0.50", "O 152 (In3Ga, was In2Ga) 3.38 4.49 -3.69 -3.54 -3.80 0.57", "O 94 (In2Ga) 3.47 4.50 4.85 4.47 5.15 0.35", "O 117 (In3) 3.50 5.63 5.60 5.22 5.93 0.48", "O 127 (In2Ga) 3.51 4.70 4.47 4.10 4.67 0.80", "O 116 (In4) 3.56 -1.97 -2.59 -2.54 -2.71 0.44", "O 145 (Ga2Zn, was InGa2Zn) 3.73 4.73 4.68 4.32 4.87 0.45", "O 78 (In3Ga, was In2GaZn) 3.82 1.67 2.52 2.36 2.67 0.27", "In 4 (6 O) 3.92 -224 241 239 251 0.73", "In 42 (5 O) 3.98 282 -310 -308 -325 0.97", "In 33 (5 O) 3.98 267 237 234 248 0.73"]}, "run_times": ["r²SCAN ground state, with core levels and field gradients, in VASP, 2 runs (173 to 174 atoms): 590 to 924 s each on 16 vCPUs (AMD EPYC).", "LAK ground state, with core levels and field gradients, in VASP (173 atoms): 655 s on 16 vCPUs (AMD EPYC).", "HSE06 ground state, with core levels and field gradients, in VASP (173 atoms): 4,240 s on 16 vCPUs (AMD EPYC)."]}